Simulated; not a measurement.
{"formula": "NaBa4Ga2B8O18Br3", "space_group": "P4_2nm", "property": "effective masses", "method": {"name": "r²SCAN without spin–orbit coupling or phonons, as the bare bands' conductivity masses, averaged over each edge's carriers at 300 K", "program": "The DFT code and BoltzTraP2 26.3.1", "known_error": "In our tests against HSE06 with spin–orbit coupling, r²SCAN's mean masses were 8% off for the electrons of 12 semiconductors and 13% off for the holes of nine, which were mostly too light."}, "notes": ["A carrier's mass is the harmonic mean over directions.", "The distance to the next band is the least at one k-point, among the states within 0.1 eV of the edge.", "Values are capped at 50 mₑ. A heavier mass is only rough, and the interpolation's noise can make it far too light.", "The remaining notes are on the crystal's structure and ground state.", "The gap in r²SCAN is typically 20 to 30% too narrow, by our tests."], "structure": {"cell": {"a": 12.259, "c": 6.899}, "sites": [["Na", "2a", 0, 0, 0.0077], ["Ba", "8d", 0.02, 0.2738, 0.3461], ["Ga", "4c", 0.2059, 0.2059, 0.8419], ["B", "4c", 0.2706, 0.2706, 0.2166], ["B", "4c", 0.3207, 0.3207, 0.5428], ["B", "8d", 0.0325, 0.7688, 0.806], ["O", "4c", 0.1997, 0.1997, 0.1075], ["O", "4c", 0.2517, 0.2517, 0.4241], ["O", "4c", 0.3053, 0.3053, 0.7472], ["O", "8d", 0.0592, 0.803, 0.9912], ["O", "8d", 0.0716, 0.2407, 0.7422], ["O", "8d", 0.1132, 0.7467, 0.6729], ["Br", "2a", 0, 0, 0.4257], ["Br", "4b", 0, 0.5, 0.077]], "relaxed_in": "r²SCAN", "starting_structure": "a calculated one from the Materials Project"}, "values": {"electron_mass_mₑ": 0.54, "electron_masses_by_direction_mₑ": {"in the ab plane": 0.53, "along c": 0.56}, "electron_density_of_states_mass_mₑ": 0.53, "effective_density_of_conduction_states_at_300_K_per_cm3": 9.7e+18, "conduction_bottom_at": "Γ", "distance_to_the_next_conduction_band_eV": 0.44, "hole_mass_mₑ": 0.97, "hole_masses_by_direction_mₑ": {"in the ab plane": "over 50", "along c": 0.32}, "hole_density_of_states_mass_mₑ": 5.4, "effective_density_of_valence_states_at_300_K_per_cm3": 3.1e+20, "valence_top_at": "Γ", "distance_to_the_next_valence_band_eV": 0.0}, "ground_state": {"method": "r²SCAN", "program": "dft", "energy_above_hull_meV_per_atom": 0, "magnetic_order": "none"}, "notes_on_the_results": {"notes": ["Holes, whose edge lies at Γ: 2300 mₑ in the ab plane and 0.32 along c, with a harmonic mean of 0.97. Their density-of-states mass, with all bands and valleys, is 5.35 mₑ. At the edge's own wavevector, the next band lies 0.01 eV lower. Among the states within 0.1 eV of the edge, that vertical distance falls to zero."]}, "run_times": {"this_property": ["r²SCAN single point with band energies, 6 runs (72 atoms, 8 k-points): from 20 s (bands at 4 k-points) to 8.9 min (bands at 320 k-points) on 16 vCPUs (AMD EPYC), summing to 23 min.", "BoltzTraP2, band interpolation and Boltzmann transport (72 atoms, 4 bands, 136 irreducible k-points): 4 s on 4 vCPUs (Intel Xeon).", "Together these used 6.1 vCPU-hours."]}}